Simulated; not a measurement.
{"formula": "Au2O(SeO3)2", "space_group": "Pba2", "property": "second-order optical susceptibility", "method": {"name": "r²SCAN perturbation theory to third order, for the electrons at low frequency with the ions held, on the structure from r²SCAN+rVV10", "program": "The DFT code, with our own scripts for the figures over directions", "known_error": "In our tests on 17 crystals with gaps over 1.5 eV in r²SCAN, a main entry was typically 15% from the one measured with infrared light and at worst 3 times it, in NaNO₂, and small entries were far rougher."}, "notes": ["The response has local fields but no excitons, and keeps r²SCAN's own gap, which is about 1.7 eV on its k-mesh, though a mesh can miss the band edges.", "d is half of χ⁽²⁾, in Voigt's notation with x, y and z along a, b and c. Symmetry, and Kleinman's at low frequency, gives the entries that aren't listed, and all change sign in the inverted crystal.", "A powder's d is Kurtz and Perry's root mean square over orientations, which ignores phase matching. The largest d is a size, without its sign.", "Miller's ratio is the powder's d over the cube of the mean linear susceptibility.", "The values leave out spin–orbit coupling.", "The remaining notes are on the crystal's structure and ground state.", "In our tests on compounds of Rh, Ir, Pd, Pt or Au with oxygen or a halogen, the gap in r²SCAN+rVV10 was typically 30 to 50% narrower than HSE06's, which may itself be too wide."], "structure": {"cell": {"a": 6.911, "b": 11.419, "c": 3.977}, "sites": [["Au", "4c", 0.1927, 0.0645, 0], ["Se", "4c", 0.1059, 0.3271, 0.2644], ["O", "2a", 0, 0, 0.6879], ["O", "4c", 0.0324, 0.2107, 0.0148], ["O", "4c", 0.1223, 0.6247, 0.3614], ["O", "4c", 0.1587, 0.4173, 0.9298]], "relaxed_in": "r²SCAN+rVV10", "starting_structure": "a calculated one from the Materials Project"}, "values": {"powder_d_pm_per_V": 3.7, "largest_d_with_pump_and_harmonic_polarised_alike_pm_per_V": 4.65, "light_polarised_for_that_d": "at θ = 52° from z and φ = 90° from x", "d_pm_per_V": {"d32": 3.78, "d31": 3.32, "d33": 1.36}, "refractive_indices_for_light_polarised": {"along a": 2.38, "along b": 2.441, "along c": 1.907}, "miller_ratio_pm_per_V": 0.054}, "ground_state": {"method": "r²SCAN+rVV10", "program": "dft", "energy_above_hull_meV_per_atom": 5, "magnetic_order": "none"}, "run_times": {"this_property": ["r²SCAN DFPT Raman tensors and χ⁽²⁾ with their ground state (22 atoms, 48 k-points, further k-points of its own for the field's response): 3.7 min on 16 vCPUs (AMD EPYC)."]}}